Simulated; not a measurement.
{"formula": "YRhAs", "space_group": "P-62m", "property": "Bader charges", "method": {"name": "r²SCAN, with Bader's analysis of the density", "program": "our DFT code", "known_error": "In our tests on over 100 crystals, our DFT code's and VASP's mean charges of an element differed by 0.01 e in the median, and by about 0.3 e at most, in perchlorates, where our DFT code's match a calculation with all the electrons."}, "notes": ["Sites are numbered by element in the order of the structure's list, and are given only where an element's atoms differ by 0.05 e or more.", "A Bader charge is not an oxidation state: in a salt it's usually smaller, and in an alloy it also counts how the atoms share the space.", "Our own script averages the atoms' charges, and gives any maximum of the density on a bond between two like atoms of a non-metal or metalloid to those atoms.", "Electrons between the atoms, as in an electride, count as an atom's unless the density has a maximum there."], "caution": "The crystal's structure or ground state is in some doubt; see the notes after the results.", "values": {"mean_charges_e": {"Y": 1.69, "Rh": -0.65, "As": -1.04}, "charges_of_unlike_sites_e": {"As1": -0.59, "As2": -1.26}, "mean_basin_volumes_Å3": {"Y": 14.4, "Rh": 19.7, "As": 20.9}}, "structure": {"cell": {"a": 6.851, "c": 4.062}, "sites": [["Y", "3f", 0.4156, 0, 0], ["Rh", "3g", 0.7593, 0, 0.5], ["As", "1a", 0, 0, 0], ["As", "2d", "1/3", "2/3", 0.5]], "relaxed_in": "r²SCAN", "starting_structure": "a calculated one from the Alexandria database"}, "ground_state": {"method": "r²SCAN", "program": "our DFT code", "energy_above_hull_meV_per_atom": 47, "magnetic_order": "none"}, "notes_on_the_results": {"notes": ["The remaining notes are on the crystal's structure and ground state.", "Another structure of this formula, one built by analogy with a form of CeRhAs, in space group Pnma, lies 5 meV per atom below the crystal."]}, "run_times": {"this_property": ["Our DFT code, r²SCAN single point with Bader charges (9 atoms, 588 k-points): 28 s on 4 vCPUs (AMD EPYC)."]}}